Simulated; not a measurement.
{"formula": "KNa2MnS4", "space_group": "I-42m", "property": "magnetic ground state among collinear orders", "method": {"name": "r²SCAN+rVV10", "program": "dft", "known_error": "On insulators without a U in our tests, it told rightly whether a magnet has a net moment or is an antiferromagnet in 124 of 135, missed measured ordered moments by 0.4 μB on average, and gave an order to 9 of 22 that really have none. Its competing phases and elements may have used any of our builds. Put on one zero, their energies agreed within 0.13 meV per atom in nine of ten, but about one magnetic run in fifty ended in another state."}, "notes": ["The moments are spins alone, and a site's is that within a sphere whose radius is about 0.4 of its atom's shortest bond.", "Without a U, the gap in r²SCAN+rVV10 of a compound with moments on an open d shell can be several times too narrow."], "caution": "Some of these results are doubtful; see the notes after them.", "values": {"magnetic_order": "antiferromagnetic", "kind_of_order_is_decided_in_this_method": true, "net_moment_μB_per_formula_unit": 0.0, "site_moments_μB": {"Mn": [1.89, -1.89]}, "list_of_orders": [{"order": "the ground state's order (spins opposed in all of the Mn–Mn pairs at 6.38 Å and none at 7.04 Å)", "energy_meV_per_magnetic_atom": -10.5}, {"order": "spins opposed in half of the Mn–Mn pairs at 6.38 Å and all at 7.04 Å", "energy_meV_per_magnetic_atom": -6.5}, {"order": "spins opposed in half of the Mn–Mn pairs at 6.38 Å and half at 7.04 Å", "energy_meV_per_magnetic_atom": -5.9}, {"order": "parallel spins", "energy_meV_per_magnetic_atom": 0}]}, "structure": {"cell": {"a": 7.037, "c": 7.976}, "sites": [["K", "2a", 0, 0, 0], ["Na", "4d", 0, 0.5, 0.25], ["Mn", "2b", 0, 0, 0.5], ["S", "8i", 0.1759, 0.1759, 0.3527]], "relaxed_in": "r²SCAN+rVV10", "starting_structure": "a calculated one from the Alexandria database"}, "ground_state": {"method": "r²SCAN+rVV10", "program": "dft", "energy_above_hull_meV_per_atom": 127}, "notes_on_the_results": {"notes": ["By their coarse meshes of k-points, the list's energies can be several meV off.", "Spins are opposed in all of the Mn–Mn pairs at 6.38 Å and in none at 7.04 Å. The spins form alternating (001) layers, 4.0 Å apart. With its spins parallel, the net moment is 2.00 μB per formula unit, which counts the spin outside the spheres too.", "This is the lowest state found from five collinear starts. The list's distances and energies, per Mn, are from rougher runs with fewer k-points, on the structure relaxed from parallel spins. With the full k-points, and relaxed only where that promised a gain, this state lies 10.5 meV per Mn below parallel spins. Relaxing this order promised next to no gain, so its structure is the one to which the parallel start relaxed. The list leaves out the state without moments, which lies at +1047."]}}